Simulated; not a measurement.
{"material": "amorphous Si₀.₉Al₀.₁O₁.₉₅ on InAs", "family": "amorphous insulators on silicon, germanium and other cubic channels", "design": {"channel": "InAs", "host": "Si", "guest": "Al", "share": 0.1, "nitrogen": 0}, "what": "one periodic stack of amorphous Si₀.₉Al₀.₁O₁.₉₅ and InAs(001), with two interfaces", "formula": "Al6In48As40O127Si53", "method": "A stack is periodic, with two abrupt interfaces on InAs(001), and has no native oxide, interlayer, hydrogen or fixed charge. Both of the channel's faces end in In. The insulator has just enough extra anions to take the electrons of the faces' cut bonds. The insulator was melted and quenched between the faces by the learned potential PET-MAD, with every mass set to 25 u, under restraints that keep the channel whole, its back bonds free of anions, the anions apart and the film unpolarised. Then r²SCAN relaxed it for up to about eight steps at one k-point, with the channel's inner planes held, and lined up the two sides by the potentials at their atoms. The insulator's edges are medians over 6 cells of the glass alone, which PET-MAD quenched and r²SCAN relaxed. They are from PBE0 with 1/ε∞ of exact exchange, in one snapshot of PET-MAD's zero-point and 300 K vibrations. The channel's edges are HSE06's at r²SCAN's lattice, with the valence edge raised as spin–orbit coupling raises r²SCAN's. The code is our DFT code, but for the channel's lattice and spin–orbit shift and the glass's ε∞, which are VASP's.", "check_against_measurements": {"summary": "This method failed its check, against internal photoemission from one group on 12 channels and photoemission from seven groups on silicon. Between channels, a change in the insulator's conduction edge over the channel's valence edge was 0.68 eV off (root mean square), where 0.5 was allowed and predicting no change gives 0.70. A change of insulator was 0.69 eV off for electrons, against 0.64, and 0.87 for holes, against 0.92. Without silica, both were about twice as far off as predicting no change. Against internal photoemission, the conduction edges of insulators other than silica lay 0.5 eV too low on silicon, on average, and 0.5 eV too high on germanium. Barriers for holes were 0.7 eV too high on average, and Al₂O₃'s and HfO₂'s on silicon 0.9 to 2.3 eV too high. Nine of the alloy channels weren't compared, SiGe among them. The channel's gap, which the barrier for electrons subtracts, is unchecked, as are the density, the permittivity and the bonds.", "properties": {}}, "caveats": ["The potential feels no long-range field, and it sets where the ions near the interface end up, and so the interface's dipole. Melting eight pairs again in r²SCAN moved their mean barriers by up to 0.7 eV, and the standard errors leave that out.", "A stack has a gap if r²SCAN gives it over 0.3 eV at its one k-point. The others are averaged in, and the mean is unsound if they are the majority.", "By our own rule, a cell is partly crystallised if its cations' strongest Bragg peak is over half a perfect crystal's. Glassy ones have 0.15 to 0.4 of it, and some lie between.", "The hybrid's gaps of these glasses can miss those of real films by about 2 eV either way. Silica's is 9.9 eV against a measured 8.9 (Afanas'ev and Stesmans, 2000)."], "this_stack": {"electron_barrier_ev": 6.577, "hole_barrier_ev": 2.505, "r2scan_gap_at_one_k_point_ev": 0.59}, "mean_of_all_stacks": {"electron_barrier_ev": 5.261, "hole_barrier_ev": 3.821, "percent_with_a_gap": 100.0}, "partly_crystallised": false, "strongest_bragg_peak_of_the_cations": 0.176, "mean_atom_of_the_channel_faces": {"bonds_to_insulator_anions": 2.062, "bonds_to_insulator_cations": 0.375, "bonds_along_the_face": 0.0, "share_with_under_four_bonds": 0.062}, "largest_force_left_ev_angstrom": 0.069, "quench_ps": 13.8, "structure_from_learned_potential": {"lattice_angstrom": [[12.219, 0.0, 0.0], [0.0, 12.219, 0.0], [0.0, 0.0, 35.483]], "sites_fractional": [["In", 0.0302, 0.0224, 0.4308], ["In", 0.2439, 0.2591, 0.4164], ["In", 0.9815, 0.4559, 0.4335], ["In", 0.2954, 0.7892, 0.437], ["In", 0.5093, 0.9956, 0.4225], ["In", 0.7533, 0.2263, 0.4307], ["In", 0.4645, 0.4679, 0.4323], ["In", 0.7891, 0.7644, 0.4311], ["As", 0.1183, 0.3855, 0.3789], ["As", 0.3793, 0.1226, 0.3847], ["As", 0.1441, 0.8794, 0.3901], ["As", 0.378, 0.6281, 0.3919], ["As", 0.6209, 0.3642, 0.3926], ["As", 0.882, 0.1144, 0.3863], ["As", 0.6409, 0.8652, 0.386], ["As", 0.8882, 0.6133, 0.3907], ["In", 0.9971, 0.2476, 0.3422], ["In", 0.2499, 0.9981, 0.3423], ["In", 0.0101, 0.7504, 0.3473], ["In", 0.2561, 0.5117, 0.3434], ["In", 0.5048, 0.2522, 0.3434], ["In", 0.7508, 0.9977, 0.3428], ["In", 0.5031, 0.7471, 0.3451], ["In", 0.7505, 0.4986, 0.347], ["As", 0.125, 0.125, 0.3013], ["As", 0.375, 0.375, 0.3013], ["As", 0.125, 0.625, 0.3013], ["As", 0.375, 0.875, 0.3013], ["As", 0.625, 0.125, 0.3013], ["As", 0.875, 0.375, 0.3013], ["As", 0.625, 0.625, 0.3013], ["As", 0.875, 0.875, 0.3013], ["In", 0.0, 0.0, 0.2583], ["In", 0.25, 0.25, 0.2583], ["In", 0.0, 0.5, 0.2583], ["In", 0.25, 0.75, 0.2583], ["In", 0.5, 0.0, 0.2583], ["In", 0.75, 0.25, 0.2583], ["In", 0.5, 0.5, 0.2583], ["In", 0.75, 0.75, 0.2583], ["As", 0.125, 0.375, 0.2152], ["As", 0.375, 0.125, 0.2152], ["As", 0.125, 0.875, 0.2152], ["As", 0.375, 0.625, 0.2152], ["As", 0.625, 0.375, 0.2152], ["As", 0.875, 0.125, 0.2152], ["As", 0.625, 0.875, 0.2152], ["As", 0.875, 0.625, 0.2152], ["In", 0.0, 0.25, 0.1722], ["In", 0.25, 0.0, 0.1722], ["In", 0.0, 0.75, 0.1722], ["In", 0.25, 0.5, 0.1722], ["In", 0.5, 0.25, 0.1722], ["In", 0.75, 0.0, 0.1722], ["In", 0.5, 0.75, 0.1722], ["In", 0.75, 0.5, 0.1722], ["As", 0.125, 0.125, 0.1291], ["As", 0.375, 0.375, 0.1291], ["As", 0.125, 0.625, 0.1291], ["As", 0.375, 0.875, 0.1291], ["As", 0.625, 0.125, 0.1291], ["As", 0.875, 0.375, 0.1291], ["As", 0.625, 0.625, 0.1291], ["As", 0.875, 0.875, 0.1291], ["In", 0.9896, 0.0086, 0.0883], ["In", 0.2415, 0.2559, 0.0867], ["In", 0.9855, 0.5141, 0.0893], ["In", 0.2508, 0.7506, 0.088], ["In", 0.4967, 0.0065, 0.0865], ["In", 0.7425, 0.2584, 0.0861], ["In", 0.5047, 0.4978, 0.0876], ["In", 0.7414, 0.7624, 0.0877], ["As", 0.1057, 0.3869, 0.0486], ["As", 0.3781, 0.1445, 0.0432], ["As", 0.1387, 0.8998, 0.0508], ["As", 0.3803, 0.6244, 0.0466], ["As", 0.6262, 0.3878, 0.0392], ["As", 0.8708, 0.1358, 0.0431], ["As", 0.6271, 0.8888, 0.0418], ["As", 0.8679, 0.6427, 0.0455], ["In", 0.0079, 0.2574, 0.0007], ["In", 0.2896, 0.9879, 0.0053], ["In", 0.0215, 0.7621, 0.016], ["In", 0.2328, 0.5148, 0.01], ["In", 0.4525, 0.3075, 0.0005], ["In", 0.7092, 0.0574, 0.0025], ["In", 0.5052, 0.7506, 0.0053], ["In", 0.7543, 0.5229, 0.9978], ["O", 0.0711, 0.458, 0.7777], ["Si", 0.3469, 0.8395, 0.7983], ["Si", 0.9411, 0.5469, 0.9235], ["Si", 0.6867, 0.6969, 0.5086], ["Si", 0.1537, 0.7477, 0.52], ["O", 0.3318, 0.3638, 0.4545], ["O", 0.6386, 0.9307, 0.7559], ["Si", 0.7356, 0.1221, 0.8064], ["Si", 0.5679, 0.1874, 0.9339], ["O", 0.0726, 0.5507, 0.6258], ["O", 0.1395, 0.2144, 0.716], ["Si", 0.1109, 0.94, 0.9332], ["Si", 0.8084, 0.6606, 0.5801], ["Si", 0.8884, 0.2618, 0.7557], ["O", 0.1544, 0.9153, 0.8911], ["O", 0.7673, 0.3263, 0.6048], ["Si", 0.8398, 0.4981, 0.7732], ["O", 0.5431, 0.0665, 0.5949], ["O", 0.0959, 0.3612, 0.8457], ["O", 0.3635, 0.4754, 0.8223], ["O", 0.0954, 0.972, 0.605], ["O", 0.1901, 0.8502, 0.5469], ["Al", 0.7906, 0.0449, 0.5307], ["O", 0.0482, 0.5289, 0.7065], ["O", 0.6864, 0.0158, 0.8802], ["Si", 0.2884, 0.5561, 0.5484], ["Si", 0.0059, 0.8073, 0.6882], ["Si", 0.7817, 0.7182, 0.8824], ["Si", 0.1348, 0.6959, 0.9475], ["O", 0.871, 0.4718, 0.6527], ["O", 0.3422, 0.2365, 0.7329], ["O", 0.012, 0.027, 0.9353], ["O", 0.3081, 0.3909, 0.9765], ["Si", 0.3623, 0.181, 0.8865], ["Si", 0.4988, 0.3051, 0.5518], ["O", 0.572, 0.7227, 0.6588], ["O", 0.7333, 0.6548, 0.469], ["Si", 0.5732, 0.4901, 0.8722], ["Si", 0.7428, 0.9313, 0.8501], ["O", 0.7775, 0.5328, 0.5885], ["O", 0.3848, 0.716, 0.8129], ["Si", 0.4725, 0.1608, 0.616], ["O", 0.7125, 0.5134, 0.7898], ["Si", 0.5417, 0.0126, 0.7715], ["O", 0.9915, 0.2278, 0.5072], ["O", 0.4812, 0.5646, 0.7727], ["Si", 0.1779, 0.8728, 0.5916], ["O", 0.2086, 0.0003, 0.6673], ["O", 0.311, 0.2354, 0.9245], ["Si", 0.4323, 0.5906, 0.8133], ["Si", 0.5086, 0.5358, 0.5251], ["Si", 0.5895, 0.6463, 0.9342], ["O", 0.1327, 0.7589, 0.6093], ["Si", 0.5278, 0.9061, 0.4937], ["O", 0.8696, 0.6448, 0.9051], ["O", 0.4688, 0.3013, 0.7882], ["O", 0.6247, 0.7196, 0.7698], ["O", 0.6226, 0.2589, 0.5521], ["O", 0.4776, 0.94, 0.5345], ["O", 0.07, 0.9668, 0.4819], ["O", 0.9095, 0.2061, 0.9588], ["O", 0.2228, 0.7338, 0.4823], ["Si", 0.9101, 0.7416, 0.7588], ["O", 0.8165, 0.808, 0.7818], ["Si", 0.0347, 0.6731, 0.6187], ["O", 0.7868, 0.7113, 0.5383], ["Si", 0.0645, 0.3552, 0.8894], ["O", 0.317, 0.5369, 0.5932], ["Si", 0.1321, 0.5075, 0.7396], ["O", 0.7879, 0.1841, 0.7708], ["O", 0.4306, 0.8775, 0.4609], ["Si", 0.7639, 0.5325, 0.8317], ["O", 0.8668, 0.1125, 0.8936], ["Si", 0.2297, 0.3106, 0.9483], ["Si", 0.3149, 0.3373, 0.5004], ["O", 0.5198, 0.4835, 0.4841], ["O", 0.9789, 0.7169, 0.6573], ["O", 0.864, 0.3391, 0.4577], ["O", 0.2153, 0.2489, 0.5033], ["O", 0.429, 0.2816, 0.5134], ["O", 0.068, 0.8167, 0.9524], ["O", 0.1366, 0.6516, 0.992], ["Si", 0.961, 0.1456, 0.9224], ["Si", 0.8677, 0.2685, 0.498], ["Si", 0.7424, 0.1377, 0.8825], ["O", 0.4265, 0.2456, 0.5839], ["Si", 0.4038, 0.5837, 0.6235], ["O", 0.681, 0.9723, 0.5484], ["Si", 0.6852, 0.829, 0.7816], ["O", 0.1082, 0.1852, 0.4449], ["Si", 0.2243, 0.2874, 0.7395], ["O", 0.0425, 0.2275, 0.9001], ["Al", 0.0119, 0.4745, 0.6621], ["O", 0.2497, 0.8222, 0.7679], ["Si", 0.037, 0.2279, 0.6869], ["O", 0.0047, 0.928, 0.6709], ["Si", 0.7769, 0.4466, 0.6239], ["O", 0.4549, 0.7261, 0.7244], ["O", 0.7043, 0.4734, 0.8667], ["O", 0.8133, 0.3398, 0.5311], ["O", 0.4844, 0.1465, 0.901], ["O", 0.5186, 0.3777, 0.8589], ["O", 0.2555, 0.7129, 0.9335], ["O", 0.721, 0.7224, 0.6081], ["O", 0.9309, 0.2166, 0.7158], ["O", 0.061, 0.6065, 0.9268], ["O", 0.5415, 0.24, 0.643], ["Si", 0.5912, 0.7385, 0.6126], ["O", 0.2871, 0.8969, 0.8337], ["O", 0.8879, 0.9477, 0.5213], ["Si", 0.3253, 0.9761, 0.6469], ["O", 0.6712, 0.7162, 0.9082], ["O", 0.6869, 0.208, 0.9154], ["Si", 0.9705, 0.8848, 0.4938], ["O", 0.8845, 0.489, 0.8184], ["O", 0.3766, 0.0966, 0.6379], ["O", 0.0367, 0.1295, 0.6564], ["O", 0.9352, 0.6838, 0.588], ["O", 0.5068, 0.4374, 0.5565], ["O", 0.3713, 0.8917, 0.9021], ["O", 0.9073, 0.7982, 0.7182], ["O", 0.1913, 0.6206, 0.7531], ["Si", 0.1507, 0.7468, 0.7521], ["O", 0.6084, 0.0824, 0.8041], ["O", 0.6567, 0.8595, 0.8258], ["O", 0.3798, 0.8562, 0.9859], ["O", 0.8095, 0.1506, 0.5626], ["O", 0.5129, 0.6346, 0.6005], ["O", 0.7921, 0.1594, 0.4869], ["O", 0.9782, 0.2658, 0.7899], ["Si", 0.4686, 0.2464, 0.7449], ["O", 0.5857, 0.0975, 0.9685], ["O", 0.0241, 0.7698, 0.5102], ["O", 0.4422, 0.9283, 0.785], ["O", 0.8055, 0.0129, 0.8203], ["O", 0.2107, 0.9849, 0.9569], ["O", 0.2778, 0.4385, 0.5268], ["O", 0.1221, 0.7865, 0.7098], ["O", 0.1924, 0.2829, 0.7846], ["O", 0.5047, 0.1154, 0.7454], ["O", 0.466, 0.4936, 0.6532], ["Si", 0.7517, 0.2674, 0.5645], ["O", 0.9632, 0.4382, 0.8984], ["O", 0.5593, 0.5284, 0.9163], ["O", 0.5883, 0.0088, 0.4728], ["O", 0.8798, 0.6121, 0.7556], ["O", 0.6612, 0.4553, 0.6504], ["O", 0.8494, 0.3884, 0.7491], ["O", 0.7654, 0.6611, 0.8423], ["O", 0.1568, 0.2356, 0.9757], ["O", 0.3977, 0.6097, 0.5295], ["O", 0.0471, 0.3383, 0.6646], ["Al", 0.5905, 0.5748, 0.6675], ["O", 0.6369, 0.632, 0.9775], ["O", 0.034, 0.7554, 0.776], ["O", 0.3525, 0.264, 0.851], ["O", 0.5322, 0.3216, 0.7147], ["O", 0.4049, 0.9029, 0.6723], ["O", 0.7377, 0.2029, 0.8431], ["Al", 0.5444, 0.3607, 0.6673], ["O", 0.2246, 0.4167, 0.7285], ["O", 0.2971, 0.9076, 0.6082], ["O", 0.5553, 0.8548, 0.5967], ["Si", 0.4227, 0.3538, 0.8271], ["O", 0.816, 0.8444, 0.875], ["Al", 0.4328, 0.7669, 0.6786], ["O", 0.6108, 0.8035, 0.4989], ["Si", 0.2793, 0.9439, 0.8755], ["Si", 0.0971, 0.2643, 0.4828], ["Si", 0.0829, 0.3431, 0.8004], ["O", 0.1613, 0.39, 0.9198], ["Si", 0.5661, 0.9615, 0.5689], ["O", 0.5246, 0.5906, 0.8473], ["Al", 0.365, 0.8036, 0.9387], ["O", 0.0866, 0.3927, 0.472], ["O", 0.886, 0.5087, 0.9628], ["Si", 0.5431, 0.6469, 0.744], ["O", 0.3569, 0.6764, 0.6506], ["O", 0.6123, 0.6122, 0.532], ["Si", 0.0866, 0.0102, 0.6493], ["O", 0.2923, 0.0755, 0.875], ["O", 0.9075, 0.8646, 0.4526], ["O", 0.6101, 0.5734, 0.7146], ["O", 0.1808, 0.6321, 0.5429], ["O", 0.4824, 0.7189, 0.9447], ["O", 0.529, 0.3014, 0.9515]]}, "structure_after_r2scan": {"lattice_angstrom": [[12.219, 0.0, 0.0], [0.0, 12.219, 0.0], [0.0, 0.0, 35.483]], "sites_fractional": [["In", 0.0215, 0.0168, 0.4308], ["In", 0.2357, 0.2583, 0.4177], ["In", 0.9722, 0.4494, 0.4339], ["In", 0.2899, 0.7861, 0.4384], ["In", 0.5014, 0.9926, 0.4209], ["In", 0.7435, 0.2208, 0.4316], ["In", 0.4584, 0.4658, 0.4332], ["In", 0.7794, 0.7614, 0.4326], ["As", 0.1132, 0.3857, 0.3788], ["As", 0.3727, 0.1242, 0.3849], ["As", 0.1404, 0.8766, 0.3902], ["As", 0.3736, 0.6268, 0.3922], ["As", 0.6166, 0.3633, 0.3933], ["As", 0.876, 0.1139, 0.3865], ["As", 0.6369, 0.8634, 0.3856], ["As", 0.8837, 0.6122, 0.3917], ["In", 0.9943, 0.2449, 0.3429], ["In", 0.247, 0.9962, 0.3429], ["In", 0.0069, 0.7477, 0.3483], ["In", 0.2542, 0.5097, 0.3441], ["In", 0.5023, 0.2508, 0.344], ["In", 0.7485, 0.9961, 0.3432], ["In", 0.4994, 0.7441, 0.3456], ["In", 0.7481, 0.4971, 0.348], ["As", 0.125, 0.125, 0.3013], ["As", 0.375, 0.375, 0.3013], ["As", 0.125, 0.625, 0.3013], ["As", 0.375, 0.875, 0.3013], ["As", 0.625, 0.125, 0.3013], ["As", 0.875, 0.375, 0.3013], ["As", 0.625, 0.625, 0.3013], ["As", 0.875, 0.875, 0.3013], ["In", 0.0, 0.0, 0.2583], ["In", 0.25, 0.25, 0.2583], ["In", 0.0, 0.5, 0.2583], ["In", 0.25, 0.75, 0.2583], ["In", 0.5, 0.0, 0.2583], ["In", 0.75, 0.25, 0.2583], ["In", 0.5, 0.5, 0.2583], ["In", 0.75, 0.75, 0.2583], ["As", 0.125, 0.375, 0.2152], ["As", 0.375, 0.125, 0.2152], ["As", 0.125, 0.875, 0.2152], ["As", 0.375, 0.625, 0.2152], ["As", 0.625, 0.375, 0.2152], ["As", 0.875, 0.125, 0.2152], ["As", 0.625, 0.875, 0.2152], ["As", 0.875, 0.625, 0.2152], ["In", 0.0, 0.25, 0.1722], ["In", 0.25, 0.0, 0.1722], ["In", 0.0, 0.75, 0.1722], ["In", 0.25, 0.5, 0.1722], ["In", 0.5, 0.25, 0.1722], ["In", 0.75, 0.0, 0.1722], ["In", 0.5, 0.75, 0.1722], ["In", 0.75, 0.5, 0.1722], ["As", 0.125, 0.125, 0.1291], ["As", 0.375, 0.375, 0.1291], ["As", 0.125, 0.625, 0.1291], ["As", 0.375, 0.875, 0.1291], ["As", 0.625, 0.125, 0.1291], ["As", 0.875, 0.375, 0.1291], ["As", 0.625, 0.625, 0.1291], ["As", 0.875, 0.875, 0.1291], ["In", 0.9919, 0.0065, 0.0875], ["In", 0.2415, 0.2551, 0.0855], ["In", 0.9886, 0.5115, 0.0879], ["In", 0.2518, 0.7489, 0.0871], ["In", 0.4989, 0.0052, 0.0848], ["In", 0.7426, 0.2572, 0.0853], ["In", 0.5062, 0.4965, 0.0863], ["In", 0.7431, 0.7604, 0.0865], ["As", 0.1049, 0.3829, 0.046], ["As", 0.377, 0.142, 0.0414], ["As", 0.1397, 0.8972, 0.0489], ["As", 0.3803, 0.6225, 0.0448], ["As", 0.6268, 0.3839, 0.0374], ["As", 0.8716, 0.1342, 0.0421], ["As", 0.6305, 0.8876, 0.0394], ["As", 0.869, 0.6394, 0.0435], ["In", 0.0033, 0.2546, 0.9969], ["In", 0.2903, 0.9849, 0.0022], ["In", 0.0223, 0.7594, 0.0135], ["In", 0.2346, 0.5096, 0.0077], ["In", 0.4533, 0.3014, 0.9972], ["In", 0.7146, 0.0569, 0.9985], ["In", 0.507, 0.7481, 0.0031], ["In", 0.7574, 0.5171, 0.9951], ["O", 0.0651, 0.4473, 0.7744], ["Si", 0.3401, 0.8294, 0.796], ["Si", 0.9444, 0.539, 0.9218], ["Si", 0.6763, 0.6942, 0.5071], ["Si", 0.1428, 0.7428, 0.5198], ["O", 0.324, 0.3647, 0.4542], ["O", 0.6314, 0.9192, 0.7546], ["Si", 0.7286, 0.1119, 0.8039], ["Si", 0.5686, 0.1844, 0.9314], ["O", 0.0619, 0.5442, 0.6229], ["O", 0.1355, 0.2102, 0.7114], ["Si", 0.108, 0.9328, 0.9307], ["Si", 0.7986, 0.6564, 0.5782], ["Si", 0.8809, 0.252, 0.7534], ["O", 0.1556, 0.9057, 0.8896], ["O", 0.7587, 0.3242, 0.6042], ["Si", 0.8315, 0.4879, 0.7713], ["O", 0.5297, 0.0638, 0.5933], ["O", 0.0918, 0.35, 0.8425], ["O", 0.3579, 0.4654, 0.8205], ["O", 0.0872, 0.964, 0.6035], ["O", 0.1852, 0.8444, 0.5457], ["Al", 0.7787, 0.0413, 0.5311], ["O", 0.0427, 0.5218, 0.7038], ["O", 0.6874, 0.0086, 0.8794], ["Si", 0.2748, 0.5505, 0.5488], ["Si", 0.9963, 0.7998, 0.687], ["Si", 0.7839, 0.7097, 0.8811], ["Si", 0.1359, 0.689, 0.9457], ["O", 0.8613, 0.4719, 0.6514], ["O", 0.3378, 0.2302, 0.7295], ["O", 0.0059, 0.016, 0.9307], ["O", 0.3086, 0.3877, 0.9734], ["Si", 0.3612, 0.1732, 0.8854], ["Si", 0.4897, 0.3042, 0.5513], ["O", 0.5631, 0.7182, 0.6569], ["O", 0.716, 0.6461, 0.4671], ["Si", 0.569, 0.4835, 0.8697], ["Si", 0.7404, 0.9229, 0.8489], ["O", 0.7665, 0.5291, 0.5869], ["O", 0.377, 0.7054, 0.8102], ["Si", 0.4592, 0.1581, 0.6147], ["O", 0.7059, 0.5059, 0.7888], ["Si", 0.5345, 0.0025, 0.7694], ["O", 0.9842, 0.2221, 0.5066], ["O", 0.4714, 0.5536, 0.7696], ["Si", 0.1709, 0.8658, 0.5907], ["O", 0.1987, 0.991, 0.6661], ["O", 0.3118, 0.2246, 0.9244], ["Si", 0.4257, 0.5804, 0.8107], ["Si", 0.4962, 0.5368, 0.5256], ["Si", 0.5887, 0.6385, 0.9321], ["O", 0.1243, 0.751, 0.607], ["Si", 0.5234, 0.9067, 0.4925], ["O", 0.8713, 0.6381, 0.905], ["O", 0.4619, 0.29, 0.7866], ["O", 0.6118, 0.7106, 0.7715], ["O", 0.6139, 0.259, 0.5509], ["O", 0.4675, 0.9359, 0.5325], ["O", 0.0613, 0.964, 0.4821], ["O", 0.9052, 0.1912, 0.9564], ["O", 0.2046, 0.7276, 0.4803], ["Si", 0.9008, 0.7306, 0.7571], ["O", 0.8073, 0.7959, 0.7803], ["Si", 0.0247, 0.6673, 0.617], ["O", 0.7803, 0.7017, 0.5352], ["Si", 0.0653, 0.3471, 0.8866], ["O", 0.3057, 0.5326, 0.5932], ["Si", 0.1264, 0.4997, 0.7369], ["O", 0.7818, 0.1719, 0.7679], ["O", 0.427, 0.8743, 0.4591], ["Si", 0.7616, 0.5235, 0.8302], ["O", 0.8682, 0.1131, 0.888], ["Si", 0.2302, 0.3062, 0.9456], ["Si", 0.3066, 0.3348, 0.5002], ["O", 0.5134, 0.4858, 0.4844], ["O", 0.9696, 0.7108, 0.6555], ["O", 0.8569, 0.3325, 0.4572], ["O", 0.2108, 0.2418, 0.5006], ["O", 0.4232, 0.2827, 0.5119], ["O", 0.0676, 0.8092, 0.9502], ["O", 0.1368, 0.6466, 0.9904], ["Si", 0.9588, 0.1369, 0.919], ["Si", 0.8601, 0.2632, 0.4982], ["Si", 0.7409, 0.1319, 0.8796], ["O", 0.4144, 0.2415, 0.5818], ["Si", 0.3928, 0.5796, 0.6237], ["O", 0.6675, 0.9697, 0.5471], ["Si", 0.6768, 0.8191, 0.7813], ["O", 0.0988, 0.1801, 0.4435], ["Si", 0.2195, 0.2805, 0.7362], ["O", 0.0442, 0.2209, 0.8995], ["Al", 0.0027, 0.4689, 0.66], ["O", 0.2401, 0.8142, 0.7665], ["Si", 0.0294, 0.2219, 0.684], ["O", 0.995, 0.9203, 0.6694], ["Si", 0.7669, 0.445, 0.6231], ["O", 0.4493, 0.7201, 0.723], ["O", 0.7008, 0.4675, 0.8656], ["O", 0.8055, 0.3367, 0.5305], ["O", 0.4851, 0.1411, 0.899], ["O", 0.5169, 0.3699, 0.8562], ["O", 0.2571, 0.7053, 0.9322], ["O", 0.7079, 0.7204, 0.604], ["O", 0.9254, 0.2093, 0.7135], ["O", 0.0645, 0.5981, 0.925], ["O", 0.5289, 0.2395, 0.6406], ["Si", 0.5787, 0.7339, 0.6107], ["O", 0.2853, 0.8874, 0.8322], ["O", 0.8741, 0.945, 0.5194], ["Si", 0.3162, 0.9709, 0.6459], ["O", 0.6725, 0.7069, 0.9064], ["O", 0.6884, 0.2014, 0.9134], ["Si", 0.9614, 0.8825, 0.494], ["O", 0.8798, 0.4769, 0.8158], ["O", 0.3631, 0.0929, 0.6361], ["O", 0.0286, 0.1223, 0.6538], ["O", 0.9249, 0.681, 0.5863], ["O", 0.497, 0.4367, 0.5562], ["O", 0.3719, 0.8851, 0.9004], ["O", 0.8973, 0.7889, 0.7167], ["O", 0.1844, 0.6127, 0.7509], ["Si", 0.1416, 0.7381, 0.7506], ["O", 0.6017, 0.0716, 0.8019], ["O", 0.6518, 0.8516, 0.8256], ["O", 0.3789, 0.8516, 0.9836], ["O", 0.7989, 0.1483, 0.5619], ["O", 0.4991, 0.6304, 0.5991], ["O", 0.7839, 0.155, 0.4866], ["O", 0.9715, 0.2564, 0.7873], ["Si", 0.4631, 0.2375, 0.7432], ["O", 0.5845, 0.0982, 0.9675], ["O", 0.0132, 0.7689, 0.511], ["O", 0.4344, 0.9186, 0.7821], ["O", 0.7998, 0.004, 0.8181], ["O", 0.2022, 0.9835, 0.9558], ["O", 0.2643, 0.4325, 0.5269], ["O", 0.1127, 0.7786, 0.7082], ["O", 0.1861, 0.2728, 0.781], ["O", 0.4985, 0.106, 0.7433], ["O", 0.4569, 0.4901, 0.6531], ["Si", 0.7422, 0.2659, 0.5641], ["O", 0.965, 0.431, 0.8962], ["O", 0.5523, 0.5235, 0.9135], ["O", 0.5785, 0.0121, 0.4711], ["O", 0.872, 0.601, 0.753], ["O", 0.6507, 0.4527, 0.6488], ["O", 0.8393, 0.378, 0.747], ["O", 0.77, 0.6518, 0.841], ["O", 0.1542, 0.2365, 0.9737], ["O", 0.3818, 0.6049, 0.5286], ["O", 0.0331, 0.3316, 0.6609], ["Al", 0.5819, 0.5717, 0.6672], ["O", 0.6371, 0.6223, 0.9752], ["O", 0.0249, 0.7447, 0.7741], ["O", 0.3485, 0.2574, 0.8505], ["O", 0.5284, 0.3141, 0.7135], ["O", 0.3986, 0.8998, 0.6709], ["O", 0.7287, 0.1949, 0.84], ["Al", 0.5361, 0.3568, 0.6666], ["O", 0.2195, 0.4099, 0.7254], ["O", 0.2898, 0.9016, 0.6071], ["O", 0.5408, 0.8494, 0.5945], ["Si", 0.4185, 0.3449, 0.8256], ["O", 0.8155, 0.8367, 0.8735], ["Al", 0.4247, 0.7636, 0.6779], ["O", 0.6119, 0.8074, 0.4951], ["Si", 0.2796, 0.9357, 0.8737], ["Si", 0.0897, 0.2571, 0.4822], ["Si", 0.0771, 0.3328, 0.7972], ["O", 0.1658, 0.3828, 0.9153], ["Si", 0.5529, 0.9577, 0.568], ["O", 0.5206, 0.5818, 0.8438], ["Al", 0.366, 0.7964, 0.9368], ["O", 0.0815, 0.3851, 0.4706], ["O", 0.8926, 0.4983, 0.9616], ["Si", 0.5358, 0.6403, 0.7432], ["O", 0.3469, 0.6739, 0.6503], ["O", 0.5939, 0.6216, 0.5318], ["Si", 0.077, 0.0021, 0.6479], ["O", 0.292, 0.0674, 0.8736], ["O", 0.9029, 0.8606, 0.4515], ["O", 0.6083, 0.5719, 0.7137], ["O", 0.1674, 0.6254, 0.5415], ["O", 0.485, 0.7152, 0.9431], ["O", 0.5304, 0.3001, 0.9484]]}, "definitions": "The barrier for holes is the channel's valence edge less the insulator's, and that for electrons is the insulator's conduction edge less the channel's. By our own rule, the glass's valence edge passes over one filled level for every 20 anions, which in oxides usually puts it 0.2 to 0.7 eV under the highest, and with nitrogen can put it further. Its conduction edge passes over up to as many empty levels that are spread over fewer than ten atoms.", "run_times": ["r²SCAN and HSE06 on the channel's crystal in our DFT code (8 atoms): 52 s on 16 vCPUs (AMD EPYC).", "melt, quench and vibrations of the glass with PET-MAD, 6 runs (118 atoms): 2,426 to 2,746 s each on 4 vCPUs (AMD EPYC).", "r²SCAN relaxation of the glass in our DFT code, 6 runs (118 atoms): 82 to 181 s each on 16 vCPUs (AMD EPYC, Intel Xeon).", "levels of the glass in our DFT code, once with HSE06 and twice with dielectric-dependent PBE0, 6 runs (118 atoms): 219 to 574 s each on 16 vCPUs (AMD EPYC, Intel Xeon).", "melt and quench of the insulator on the channel with PET-MAD, 10 runs (274 atoms): 882 to 1,905 s each on 16 vCPUs (AMD EPYC, Intel Xeon).", "r²SCAN relaxation of the stack in our DFT code, 10 runs (274 atoms): 274 to 834 s each on 16 vCPUs (AMD EPYC, Intel Xeon)."]}